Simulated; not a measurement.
{"formula": "LiEuUF8", "space_group": "I-4", "property": "plasma frequency and Fermi velocity", "method": {"name": "r²SCAN+U (U = 1 eV on uranium)", "program": "The DFT code and BoltzTraP2 26.3.1", "known_error": "In our tests on 28 metals, its plasma frequencies missed the measured ones by 13% in the median and were mostly too high, most of all in the magnets Fe and FeSn, at 1.7 and 2.6 times the measured."}, "notes": ["BoltzTraP2 interpolated the bands from 2026 irreducible k-points. The sums over the Fermi surface are at 300 K, without spin–orbit coupling, averaged over magnetic domains. The plasma frequency is Drude's, unscreened. All electrons are taken to have one mean free path λ, which isn't calculated. Correlations that make electrons heavier are left out.", "In reality an actinide's 5f bands are much changed by spin–orbit coupling and by correlation, which are left out, so these figures are only a rough guide wherever those bands reach the Fermi level.", "These figures depend on the U, and this method can leave a real Mott insulator metallic.", "These are the figures of the magnetic order that is given, and can change much with that order.", "The remaining notes are on the crystal's structure and ground state.", "r²SCAN can make the volume of a compound of divalent Eu 5% too small. It also binds trivalent Eu too weakly, by about 0.6 eV for each Eu atom beyond its usual error, in our test against measurement.", "The ground state's moments on uranium are the spins alone, without the orbital moments that spin–orbit coupling brings. The real moments on uranium, and their order, may be quite different, or they may vanish.", "r²SCAN+U can choose the wrong magnetic order, or give one to a crystal that really has none."], "caution": "Some of these results are doubtful; see the notes after them.", "values": {"plasma_frequency_eV": 0.11, "rms_fermi_velocity_1e5_m_per_s": 0.07, "resistivity_times_mean_free_path_1e-16_ohm_m2": 320, "lowest_plasma_frequency_eV": 0.1, "highest_plasma_frequency_eV": 0.11, "resistivity_times_mean_free_path_along_best_axis_1e-16_ohm_m2": 320, "resistivity_times_mean_free_path_along_worst_axis_1e-16_ohm_m2": 321, "spin_polarisation_of_current_percent": 100}, "structure": {"cell": {"a": 5.308, "c": 11.126}, "sites": [["Li", "2a", 0, 0, 0], ["Eu", "2c", 0, 0.5, 0.25], ["U", "2b", 0, 0, 0.5], ["F", "8g", 0.17, 0.2025, 0.6582], ["F", "8g", 0.1669, 0.7234, 0.0749]], "relaxed_in": "r²SCAN+U (U = 1 eV on uranium)", "starting_structure": "a calculated one, made by putting other elements into a structure from the Materials Project or the Crystallography Open Database and relaxing it with the learned potential PET-OMat"}, "ground_state": {"method": "r²SCAN+U", "program": "dft", "energy_above_hull_meV_per_atom": 46, "magnetic_order": "ferromagnetic", "kind_of_order_is_decided_in_this_method": false}, "notes_on_the_results": {"notes": ["The plasma frequency is 0.10 eV in the ab plane and 0.11 along c, with a root mean square of 0.11.", "The resistivity times λ is 321 × 10⁻¹⁶ Ω m² in the ab plane and 320 along c, with a harmonic mean of 320.", "The mean plasma frequency is 0.11 eV for the majority spin and 0.00 eV for the minority spin, which add in squares. In these sums the two spins have 1.30 and 0.00 states per eV and atom. With one relaxation time, the current's spin polarisation is 100%, in favour of the majority spin.", "A plasma frequency under 0.2 eV may be mostly the k-mesh's noise.", "r²SCAN+U puts europium's filled 4f states too high, so the real crystal may be a semiconductor, with no Fermi surface.", "The remaining notes are on the crystal's structure and ground state.", "Its Eu has a moment of about 6 μB, which marks it as trivalent, or nearly so. The real trivalent ion has no moment in its ground state, since its orbital moment, which is left out here, cancels its spin. r²SCAN+U also puts its one empty majority-spin 4f level at or just above the Fermi level, which closes any real gap or makes it far too narrow.", "The magnetic order is undecided, since the lowest states are too close to rank with confidence.", "An order of the f orbitals strains the crystal by up to 0.9% and shifts atoms by up to 0.04 Å, which is averaged out in the structure that is given.", "The ground state's Fermi level lies less than 0.1 eV above a gap of about 0.4 eV, with 1 electron between them for every 11 atoms, and less than 0.1 eV below a gap of about 1.4 eV, with 1 hole between them for every 11 atoms. r²SCAN puts europium's filled 4f states too high, which often closes a gap, and then makes its magnetic order unreliable. In that functional the crystal's electrons nearly fill whole bands, so the real one may well be a semiconductor."]}, "run_times": {"this_property": ["r²SCAN+U single point with band energies, with its SCF unconverged, 7 runs (11 atoms, 640 k-points, spin-polarised): from 8.5 min (bands at 320 k-points) to 14 min (bands at 284 k-points) on 16 vCPUs (Intel Xeon), summing to 75 min.", "r²SCAN+U single point with band energies, 7 runs (11 atoms, 640 k-points, spin-polarised): from 5.8 min (bands at 284 k-points) to 12 min (bands at 675 k-points) on 16 vCPUs (Intel Xeon), summing to 63 min.", "BoltzTraP2, band interpolation and Boltzmann transport, 3 runs (11 atoms, 3 bands): from 2 s (284 irreducible k-points) to 15 s (2,026 irreducible k-points) on 4 vCPUs, summing to 24 s.", "Together these used 37 vCPU-hours."]}}